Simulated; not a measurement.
{"material": "amorphous La₈₄Al₁₆ oxide", "nominal_atomic_percent": {"Al": 6.4, "La": 33.6, "O": 60.0}, "how_its_cells_were_made": "The learned potential PET-MAD-S 1.6 cooled 6 melts of about 100 atoms (starting temperature 3700 to 4200 K) at 80 to 92 K/ps, with its pressure corrected to DFT's, to 45% of their starting temperature, and then to 300 K in a few ps. VASP, in r²SCAN+rVV10 without spin, then relaxed each glass's atoms and volume at 0 K. Springs kept the hot anions from pairing. So fast a quench leaves more disorder than a real glass has, and the composition may really crystallise or unmix.", "cell": "Number 1 of 6. One cell's values scatter about the glass's.", "atoms_in_the_cell": {"Al": 6, "La": 34, "O": 60}, "structure": {"method": "A learned potential's quench, last relaxed in r²SCAN+rVV10 by our DFT code.", "cubic_cell_side_angstrom": 11.889, "positions_angstrom": {"Al": [[0.84, 4.02, 9.01], [5.85, 5.81, 11.19], [4.71, 1.73, 0.66], [6.48, 1.2, 3.38], [5.87, 8.62, 10.18], [2.26, 5.65, 6.85]], "La": [[1.23, 2.05, 1.8], [7.45, 11.29, 0.39], [10.72, 11.15, 10.61], [3.75, 8.24, 1.1], [0.5, 2.69, 5.25], [8.76, 5.46, 9.69], [6.9, 3.88, 1.52], [4.94, 4.67, 8.15], [5.21, 1.13, 7.05], [10.81, 10.7, 5.31], [7.96, 7.9, 0.71], [5.51, 6.99, 3.6], [6.65, 10.11, 4.47], [9.57, 1.2, 2.5], [7.95, 10.84, 8.02], [4.32, 9.46, 7.32], [3.3, 11.18, 3.39], [10.89, 2.84, 11.18], [11.4, 8.52, 8.04], [1.27, 5.66, 2.81], [10.73, 5.4, 6.52], [7.05, 2.17, 10.14], [7.53, 3.98, 5.47], [2.46, 7.22, 9.54], [11.6, 6.51, 11.76], [9.95, 1.84, 7.78], [0.02, 10.01, 1.79], [4.03, 3.27, 4.1], [9.9, 7.44, 3.83], [3.35, 11.23, 10.92], [7.59, 7.47, 6.95], [2.85, 4.27, 11.65], [1.76, 8.4, 5.17], [1.27, 11.82, 8.12]], "O": [[5.8, 6.32, 1.0], [6.0, 4.72, 3.62], [1.06, 10.24, 3.82], [2.29, 1.6, 3.94], [0.12, 3.44, 7.53], [5.3, 0.68, 4.55], [10.26, 10.89, 3.15], [11.6, 7.67, 2.08], [10.45, 10.71, 8.17], [2.18, 6.58, 0.06], [4.09, 8.81, 10.12], [0.85, 6.68, 7.03], [6.48, 9.09, 8.62], [5.25, 3.37, 6.13], [4.98, 3.35, 0.12], [2.48, 10.13, 1.17], [3.54, 9.94, 5.23], [9.63, 6.99, 8.04], [5.88, 8.1, 5.56], [11.45, 5.65, 4.33], [8.38, 11.85, 10.21], [5.42, 1.97, 2.24], [5.56, 0.59, 11.51], [1.55, 9.59, 7.31], [6.03, 10.88, 6.66], [6.77, 7.11, 10.4], [11.26, 1.24, 9.56], [1.22, 11.0, 10.22], [3.01, 7.2, 3.18], [0.34, 4.29, 0.86], [3.6, 11.61, 8.42], [4.98, 9.4, 2.74], [11.24, 8.45, 5.46], [8.58, 9.71, 5.88], [7.72, 2.42, 3.64], [0.33, 8.03, 10.12], [6.22, 9.42, 11.69], [3.55, 6.85, 7.17], [7.69, 7.96, 3.0], [11.25, 0.73, 0.73], [9.43, 9.76, 0.3], [6.98, 4.5, 10.91], [5.15, 2.59, 8.91], [9.17, 3.19, 9.55], [8.34, 2.15, 0.64], [11.45, 4.99, 9.83], [7.15, 5.26, 7.69], [1.38, 3.02, 10.35], [11.37, 2.34, 3.28], [7.52, 1.26, 7.71], [2.32, 4.87, 8.48], [4.33, 5.73, 10.32], [3.09, 1.13, 0.67], [9.72, 3.33, 6.01], [8.65, 6.1, 5.32], [11.73, 0.76, 6.3], [7.38, 11.73, 2.76], [2.74, 3.93, 2.22], [9.29, 6.16, 0.04], [2.31, 4.6, 5.42]]}}, "density": {"method": "The volume that VASP's r²SCAN+rVV10 gave after the learned potential's quench.", "known_error": "It was 4% from the measured density (root mean square) in 45 oxide glasses and dense films.", "g_per_cm3": 5.78}, "thermal_conductivity": {"method": "Calculated by the harmonic theory of Allen and Feldman, in r²SCAN+rVV10 without spin, by our plane-wave PAW DFT code. That relaxed the cell's atoms again at its volume, to 0.003 eV/Å, and found its force constants by perturbation theory, at 500 eV and Γ. They were interpolated to 4×4×4 wavevectors, with the long-ranged forces of the Born charges. A mode's diffusivity sums its couplings to the others by the heat flux, and we gave that sum's delta function a Gaussian's standard deviation of 0.83 meV, which is four spacings of the lower half of the modes. The modes have Bose–Einstein statistics, and the structure is frozen at every temperature. Anharmonicity, the long free paths of sound waves, any electrons' heat and a film's interfaces are left out.", "known_error": "It usually reads low, and it failed its check on films. For about 55 bulk oxide glasses at room temperature, it gave a median 0.8 of the measured value, and 0.65 to 1.1 for eight in ten. About a quarter of those were measured as diffusivities, which we multiplied by our own heat capacities. For 19 oxide and nitride films the median was 0.8 too, but that range was 0.5 to 1.6, and it predicted the changes between one laboratory's films no better than assuming none. In–Zn and In–Ga–Zn oxides read 0.45 to 0.75, and no oxide of Hf or Zr could be checked. Other temperatures are nearly unchecked, and the cold values can be much lower still, as Si₃N₄'s was at 100 K.", "cautions": ["Some of these results are doubtful; see the notes after them."], "at_300_k_w_per_m_k": 0.701, "along_x_y_and_z_at_300_k_w_per_m_k": [0.707, 0.687, 0.709], "by_temperature_w_per_m_k": {"100 K": 0.425, "150 K": 0.547, "200 K": 0.622, "250 K": 0.67, "300 K": 0.701, "400 K": 0.737, "500 K": 0.755, "600 K": 0.766}, "notes_on_the_results": {"cautions": ["In this cell, some interpolated modes away from Γ are imaginary, and are left out."]}}, "dielectric_response": {"method": "Perturbation theory in r²SCAN+rVV10 by our DFT code, on a shifted 2×2×2 mesh, with the ions' part from the harmonic modes at Γ. One soft mode can dominate that part in a cell.", "known_error": "These weren't themselves checked against measurements. In 356 oxide cells both constants were a median 2% above those of a method in VASP, whose static constant erred by about 25% against measured oxides. That one was 1.6 to 1.8 times too high for five of nine films with much La or Zr, and only 0.4 to 0.6 of the four highest measured constants, those of Nb₂O₅, SrTa₂O₆, LaLuO₃ and a bismuth borate.", "electronic_dielectric_constant": 4.05, "static_dielectric_constant": 25.1, "mean_born_charges_e": {"Al": 2.58, "La": 4.01, "O": -2.53}}, "run_times": ["r²SCAN+rVV10 relaxation, perturbation theory with a field and Allen–Feldman sums in our DFT code (100 atoms): 782 s on 16 vCPUs (AMD EPYC)."]}